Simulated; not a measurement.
{"formula": "C6H8Cl4N4Pd", "space_group": "P2_1/c", "property": "orbital make-up of the electronic states", "method": {"name": "r²SCAN+rVV10, with Löwdin's projections of the states", "program": "our DFT code", "known_error": "In our tests on 61 crystals, our DFT code and VASP agreed within 0.05 eV on a centre and 1 point on a share nine times in ten, but another choice of orbitals often changes a share by 10 to 60% of itself, and typically moves a centre by 0.1 eV, or by 0.3 for an early metal's d and 0.7 for a metal's p."}, "notes": ["Our DFT code projects the states on free atoms' orbitals, made orthogonal by Löwdin's method, and our own script averages over energy, so counts and shares are approximate.", "A shell's centre is the mean energy of the middle 80% of its filled states, over all its element's atoms, and its marks are the means around their 10% and 90% points. Its count includes its share of the bonds, so a formally empty shell has one too.", "Energies are from the valence-band top, and states are counted down to −12 eV. A shell may have gaps between its marks, so its centre is a mean and needn't be a level. Weight in a distant band can pull a mark far out, and the centre too.", "The shares of the highest filled and the lowest empty state are means over any states that are degenerate with them. Those within 0.3 eV can differ, since a flatter band nearby can outweigh that state.", "The rest of the states lies in shells that aren't named, such as most elements' outer s, or in no orbital, as between the atoms. Most metals' empty p shells aren't projected on, so their neighbours' counts and shares take in part of that weight."], "caution": "Some of these results are doubtful; see the notes after them.", "structure": {"cell": {"a": 4.649, "b": 10.574, "c": 11.854, "beta": 110.95}, "sites": [["Pd", "2a", 0, 0, 0], ["C", "4e", 0.1522, 0.1075, 0.4227], ["C", "4e", 0.1969, 0.5925, 0.8729], ["C", "4e", 0.3507, 0.0036, 0.4525], ["N", "4e", 0.0741, 0.0468, 0.6985], ["N", "4e", 0.101, 0.573, 0.168], ["H", "4e", 0.1747, 0.2011, 0.4612], ["H", "4e", 0.2539, 0.0884, 0.7679], ["H", "4e", 0.2622, 0.6891, 0.8651], ["H", "4e", 0.2983, 0.6218, 0.2162], ["Cl", "4e", 0.2597, 0.1487, 0.1442], ["Cl", "4e", 0.3498, 0.6559, 0.5999]], "relaxed_in": "r²SCAN+rVV10", "starting_structure": "a measured one from the Crystallography Open Database"}, "values": {"filled_shells": {"Pd 4d": {"electrons_per_atom": 8.8, "centre_eV": -1.36, "lower_mark_eV": -4.1, "upper_mark_eV": -0.1}, "C 2p": {"electrons_per_atom": 2.7, "centre_eV": -5.64, "lower_mark_eV": -10.1, "upper_mark_eV": -1.6}, "N 2p": {"electrons_per_atom": 3.1, "centre_eV": -7.0, "lower_mark_eV": -11.0, "upper_mark_eV": -2.0}, "H 1s": {"electrons_per_atom": 0.6, "centre_eV": -8.11, "lower_mark_eV": -11.2, "upper_mark_eV": -5.5}, "Cl 3p": {"electrons_per_atom": 5.5, "centre_eV": -2.19, "lower_mark_eV": -4.0, "upper_mark_eV": -0.6}}, "shares_within_0.3_eV_of_the_valence_band_top_percent": {"Pd 4d": 64, "Cl 3p": 32, "C 2p": 1, "the rest": 3}, "shares_within_0.3_eV_of_the_conduction_band_bottom_percent": {"Pd 4d": 46, "Cl 3p": 44, "N 2p": 1, "C 2p": 1, "H 1s": 1, "the rest": 7}, "shares_of_the_highest_filled_state_percent": {"Pd 4d": 65, "Cl 3p": 30, "the rest": 5}, "shares_of_the_lowest_empty_state_percent": {"Pd 4d": 47, "Cl 3p": 40, "N 2p": 2, "C 2p": 2, "H 1s": 1, "the rest": 8}}, "ground_state": {"method": "r²SCAN+rVV10", "program": "our DFT code", "energy_above_hull_meV_per_atom": 209, "magnetic_order": "none"}, "notes_on_the_results": {"notes": ["What a shell has below the lowest energy that is counted, as in the 2s bands of N, O and F, is left out, so its count can be short. That limit may run through a band here, so the marks and centres of C 2p, N 2p and H 1s may depend on it.", "The remaining notes are on the crystal's structure and ground state.", "In our tests on crystals of molecules, so narrow a gap in r²SCAN+rVV10 was typically 25 to 40% narrower than HSE06's."]}, "run_times": {"this_property": ["Our DFT code, r²SCAN+rVV10 single point with density of states (46 atoms, 54 k-points, 360-point k-mesh for the density of states): 77 s on 16 vCPUs (Intel Xeon)."]}}